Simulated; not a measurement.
{"material": "amorphous SiO₂/largely crystalline HfO₂ with an oxide layer of 75% Ti and 25% V", "family": "dipole layers between amorphous silica and largely crystalline hafnia", "design": {"dopant": "V", "codopant": "Ti", "share": 75}, "added_cations_1e14_per_cm2": {"Ti": 5.44, "V": 1.81}, "method": "Learned potentials made this structure. NEP89 quenched the two films, and PET-MAD relaxed them, and then, with every mass set to 25 u, melted the middle of the stack at 5000 K, held it at 3200 K for 4.5 ps, cooled it to 1400 K in 9 ps and then to 100 K, and relaxed it. r²SCAN at 500 eV (PAW, Γ point, dipole correction) then relaxed it for up to 12 steps, towards 0.12 eV/Å. Atoms tagged 0 stayed where the potentials put them, and those tagged 2 moved as one body. The undoped stacks' and crystalline oxides' values were calculated beforehand in the DFT code, with the same PAW files. A threshold shift is the vacuum step of a blank, which is the same stack with a layer of HfO₂, less this stack's.", "check_against_measurements": "This method missed its check: for six elements, differences between mean shifts were 0.32 V off, where 0.25 was allowed and predicting no change gives 0.44. That supports a large change's direction, and not its size. The other quantities are unchecked. Measured with Ti alone, in other stacks: about +0.25 V for 1 nm of its oxide (Maeng et al., Applied Physics Letters 96, 082905, 2010). No measured shift was compared for V.", "limits": "There is no silicon channel, gate metal or fixed charge, and the layer was put at the interface by hand. The potentials have no explicit long-range electrostatics. PET-MAD's energies favour large dipoles more than r²SCAN's do, so it probably exaggerates differences between layers. The slab's free faces can set its gap. The melt's height is fixed by an assumed volume for each oxide, which the added thickness mostly repeats.", "note": "This is one small glass. Its step scatters from glass to glass by 0.6 to 1.2 V, depending on the layer, so only the mean of many is a prediction. A state's shares are as the DFT code divides it among the atoms, and another division would give other shares.", "zero_of_the_shifts": "The blank only adds HfO₂ to HfO₂, which should shift nothing, yet its vacuum step lies 0.26 ± 0.05 V from that of the stack with no layer, for an unknown cause. So the zero of these shifts is unsure by about that much, and those from the blank were mostly more negative than the measured ones. This layer's mean shift is negative from the blank and positive from the stack with no layer, so the calculation doesn't show which way it moves a threshold.", "threshold_shift_of_all_cells_V": {"mean": -0.18, "standard_error": 0.066, "cells": 126, "mean_from_the_stack_with_no_layer": 0.095}, "r2SCAN": {"vacuum_step_hafnia_less_silica_eV": -1.202, "slab_gap_eV": 2.506, "highest_filled_state_shares": {"O": 0.95, "Si": 0.0, "Hf": 0.05, "Ti": 0.0, "V": 0.0}, "lowest_empty_state_shares": {"O": 0.25, "Si": 0.01, "Hf": 0.0, "Ti": 0.15, "V": 0.6}, "threshold_shift_V": -0.259, "largest_force_left_eV_per_angstrom": 0.063, "dopants": {"Ti": {"effective_coordination_number": 4.24, "oxygen_bond_angstrom": 1.847, "share_of_its_oxygens_on_Si": 0.37, "share_of_its_oxygens_on_Hf": 0.37}, "V": {"effective_coordination_number": 3.77, "oxygen_bond_angstrom": 1.695, "share_of_its_oxygens_on_Si": 0.5, "share_of_its_oxygens_on_Hf": 0.12}}, "Si_O_Si_bridges": 42, "oxygens_on_one_Si": 12, "O_O_bonds": 0}, "structure_from_the_learned_potentials": {"cell_angstrom": [10.5, 10.5, 29.0], "elements": "O Si O O O O O O O O O O O Si Si Si O O Si Si O O O O Si Si O Si Si O Si O Si O O O O Si O Si Si O O O Si O O O O O Si O O O O O O O Si O Si O Si O O Si Si Si Si O O O Hf O O Hf Hf O O O O O O O O O O O O Hf O O O Hf O Hf O O O O O O Hf O Hf O O Hf Hf Hf O O Hf O O O Hf Hf O O O O Hf O Hf Hf O Hf O Hf O Hf O O Hf Hf O O O Hf O O O Hf O O Ti O Ti Ti O V O O V O O Ti O Ti O O O O O Ti O O O", "tags": "0110011100010000110011011111000110010011100000101001011000011110001100111112112222211121222111121121222111221121222211221121212211222112221112121111111111111111111111111", "positions_angstrom": [[9.02, 7.674, 5.97], [9.098, 8.754, 11.872], [9.375, 4.689, 12.406], [6.569, 7.898, 8.58], [5.704, 0.952, 7.622], [9.326, 2.14, 11.644], [5.81, 7.069, 12.608], [2.436, 1.894, 9.468], [7.184, 9.766, 6.032], [5.627, 4.313, 5.404], [6.888, 3.154, 7.289], [8.943, 6.505, 18.239], [9.786, 10.264, 5.93], [10.114, 6.482, 6.308], [3.222, 9.884, 6.25], [6.782, 3.162, 5.661], [8.482, 10.112, 12.486], [2.74, 8.856, 12.2], [4.653, 4.762, 6.67], [9.652, 3.538, 5.945], [5.876, 5.831, 10.324], [0.155, 9.112, 11.735], [3.261, 10.345, 7.802], [6.829, 10.32, 9.804], [4.882, 6.374, 11.48], [2.474, 6.368, 9.727], [1.081, 3.384, 11.378], [8.308, 1.234, 12.538], [9.175, 4.836, 8.567], [6.327, 1.685, 5.17], [5.993, 0.391, 6.098], [4.625, 0.352, 11.238], [9.984, 3.596, 11.373], [0.166, 2.249, 5.803], [3.303, 5.57, 6.245], [8.964, 7.431, 12.785], [5.41, 5.811, 7.636], [2.508, 6.942, 6.662], [5.749, 2.315, 9.693], [2.003, 3.614, 15.775], [7.605, 9.005, 9.225], [2.224, 7.022, 8.255], [3.272, 8.268, 6.17], [9.987, 6.098, 7.9], [8.67, 9.215, 6.461], [1.891, 0.118, 5.629], [8.392, 8.362, 10.479], [4.352, 3.371, 7.506], [2.019, 1.385, 18.243], [10.084, 5.055, 5.498], [0.534, 0.724, 6.332], [9.713, 4.24, 9.934], [1.067, 7.062, 5.951], [1.31, 7.095, 10.631], [5.371, 1.46, 18.262], [8.748, 9.251, 8.082], [8.274, 3.358, 5.089], [9.363, 3.619, 7.528], [5.638, 2.512, 8.095], [3.615, 2.975, 11.483], [6.006, 0.978, 10.624], [3.787, 7.042, 10.44], [9.027, 5.925, 13.366], [4.597, 10.316, 5.53], [0.81, 0.624, 7.962], [6.348, 6.304, 8.836], [2.393, 3.218, 10.434], [1.528, 8.645, 11.08], [2.168, 0.381, 8.852], [7.698, 5.417, 8.831], [6.837, 1.501, 11.908], [2.519, 4.723, 9.707], [0.159, 7.756, 18.592], [5.382, 6.782, 18.314], [7.197, 6.266, 20.022], [1.948, 0.887, 23.478], [1.867, 0.005, 19.748], [0.194, 3.76, 20.223], [3.697, 7.286, 23.91], [3.697, 10.093, 23.851], [7.196, 10.095, 23.858], [7.199, 2.037, 23.909], [3.698, 4.844, 23.856], [3.685, 1.033, 20.07], [7.112, 3.759, 20.187], [3.77, 8.775, 16.557], [8.937, 4.89, 21.902], [8.934, 9.025, 18.28], [8.946, 7.612, 22.095], [8.946, 0.89, 23.481], [5.446, 10.138, 21.897], [7.293, 1.064, 19.837], [1.949, 6.637, 18.331], [5.464, 10.499, 19.77], [0.134, 9.045, 20.278], [1.948, 6.138, 23.483], [10.486, 1.049, 19.607], [1.842, 9.095, 18.393], [8.936, 10.139, 21.897], [6.533, 0.147, 15.611], [7.195, 4.846, 23.864], [5.446, 4.89, 21.902], [5.448, 0.889, 23.482], [3.673, 6.315, 20.092], [5.407, 5.255, 19.778], [3.826, 9.028, 20.148], [3.697, 2.034, 23.908], [0.198, 3.475, 22.383], [0.3, 2.659, 18.322], [1.914, 5.231, 19.85], [1.945, 4.886, 21.9], [1.946, 3.882, 18.405], [3.699, 8.724, 22.38], [1.948, 2.36, 22.091], [5.448, 7.611, 22.097], [1.945, 10.135, 21.896], [3.575, 7.792, 18.578], [8.957, 5.111, 19.778], [0.195, 10.094, 23.848], [0.198, 7.286, 23.908], [5.406, 4.01, 18.105], [5.161, 5.604, 15.369], [0.198, 8.723, 22.379], [8.954, 3.682, 18.322], [7.197, 3.48, 22.386], [8.902, 10.312, 19.786], [7.199, 7.288, 23.911], [3.698, 3.475, 22.382], [1.843, 5.249, 16.063], [7.121, 2.626, 18.464], [0.199, 2.035, 23.908], [8.946, 6.14, 23.486], [5.45, 2.362, 22.097], [5.801, 9.305, 18.108], [7.275, 7.675, 18.542], [5.448, 6.139, 23.487], [8.948, 2.363, 22.095], [0.196, 4.844, 23.854], [2.0, 0.909, 12.094], [3.649, 2.544, 18.617], [3.768, 3.77, 20.242], [1.947, 7.609, 22.093], [2.09, 7.519, 14.451], [7.197, 8.729, 22.383], [8.471, 1.67, 14.084], [0.158, 6.31, 20.066], [5.211, 3.862, 15.93], [3.983, 5.395, 12.43], [3.36, 8.816, 14.793], [5.759, 9.157, 16.25], [1.932, 9.684, 9.905], [0.992, 6.581, 15.39], [0.294, 7.62, 16.46], [6.888, 7.759, 16.133], [3.278, 0.046, 12.383], [6.83, 2.965, 16.275], [7.167, 8.973, 20.231], [3.72, 3.753, 13.104], [5.047, 3.216, 14.224], [6.186, 6.772, 14.456], [3.404, 0.044, 14.146], [0.712, 2.852, 16.31], [2.256, 3.553, 14.165], [5.085, 8.457, 14.496], [3.489, 3.185, 16.443], [7.757, 1.45, 15.75], [8.536, 1.321, 17.375], [10.267, 5.896, 14.42], [7.651, 5.724, 14.172]]}, "structure_after_r2SCAN": {"cell_angstrom": [10.5, 10.5, 29.0], "elements": "O Si O O O O O O O O O O O Si Si Si O O Si Si O O O O Si Si O Si Si O Si O Si O O O O Si O Si Si O O O Si O O O O O Si O O O O O O O Si O Si O Si O O Si Si Si Si O O O Hf O O Hf Hf O O O O O O O O O O O O Hf O O O Hf O Hf O O O O O O Hf O Hf O O Hf Hf Hf O O Hf O O O Hf Hf O O O O Hf O Hf Hf O Hf O Hf O Hf O O Hf Hf O O O Hf O O O Hf O O Ti O Ti Ti O V O O V O O Ti O Ti O O O O O Ti O O O", "tags": "0110011100010000110011011111000110010011100000101001011000011110001100111112112222211121222111121121222111221121222211221121212211222112221112121111111111111111111111111", "positions_angstrom": [[9.02, 7.674, 5.97], [9.12, 8.792, 11.867], [9.383, 4.718, 12.413], [6.569, 7.898, 8.58], [5.704, 0.952, 7.622], [9.369, 2.168, 11.599], [5.833, 7.134, 12.6], [2.438, 1.903, 9.467], [7.184, 9.766, 6.032], [5.627, 4.313, 5.404], [6.888, 3.154, 7.289], [8.974, 6.764, 18.198], [9.786, 10.264, 5.93], [10.114, 6.482, 6.308], [3.222, 9.884, 6.25], [6.782, 3.162, 5.661], [8.538, 10.16, 12.491], [2.782, 8.922, 12.179], [4.653, 4.762, 6.67], [9.652, 3.538, 5.945], [5.884, 5.845, 10.332], [0.187, 9.11, 11.746], [3.261, 10.345, 7.802], [6.853, 10.34, 9.785], [4.902, 6.438, 11.474], [2.512, 6.388, 9.726], [1.118, 3.448, 11.38], [8.36, 1.282, 12.52], [9.175, 4.836, 8.567], [6.327, 1.685, 5.17], [5.993, 0.391, 6.098], [4.656, 0.374, 11.194], [10.014, 3.637, 11.374], [0.166, 2.249, 5.803], [3.303, 5.57, 6.245], [8.943, 7.47, 12.77], [5.41, 5.811, 7.636], [2.508, 6.942, 6.662], [5.78, 2.333, 9.688], [2.031, 3.786, 15.749], [7.607, 9.01, 9.222], [2.224, 7.022, 8.255], [3.272, 8.268, 6.17], [9.987, 6.098, 7.9], [8.67, 9.215, 6.461], [1.891, 0.118, 5.629], [8.41, 8.398, 10.478], [4.352, 3.371, 7.506], [2.048, 1.646, 18.215], [10.084, 5.055, 5.498], [0.534, 0.724, 6.332], [9.74, 4.276, 9.934], [1.067, 7.062, 5.951], [1.362, 7.1, 10.659], [5.405, 1.732, 18.221], [8.748, 9.251, 8.082], [8.274, 3.358, 5.089], [9.363, 3.619, 7.528], [5.638, 2.512, 8.095], [3.654, 3.012, 11.463], [6.046, 0.998, 10.614], [3.827, 7.103, 10.403], [9.073, 5.975, 13.369], [4.597, 10.316, 5.53], [0.81, 0.624, 7.962], [6.348, 6.304, 8.836], [2.42, 3.24, 10.425], [1.56, 8.659, 11.084], [2.168, 0.381, 8.852], [7.698, 5.417, 8.831], [6.88, 1.521, 11.897], [2.566, 4.745, 9.696], [0.191, 8.022, 18.546], [5.417, 7.068, 18.273], [7.229, 6.559, 19.993], [1.977, 1.211, 23.433], [1.906, 0.267, 19.698], [0.225, 4.057, 20.174], [3.726, 7.61, 23.865], [3.726, 10.416, 23.806], [7.224, 10.418, 23.813], [7.228, 2.36, 23.864], [3.726, 5.167, 23.811], [3.721, 1.322, 20.035], [7.13, 4.058, 20.128], [3.87, 9.029, 16.548], [8.966, 5.214, 21.857], [8.98, 9.29, 18.239], [8.975, 7.935, 22.05], [8.975, 1.213, 23.436], [5.475, 10.462, 21.852], [7.337, 1.359, 19.786], [1.984, 6.89, 18.264], [5.509, 10.784, 19.717], [0.175, 9.335, 20.223], [1.976, 6.461, 23.438], [10.518, 1.327, 19.578], [1.876, 9.358, 18.333], [8.965, 10.462, 21.852], [6.587, 0.367, 15.55], [7.224, 5.169, 23.819], [5.475, 5.213, 21.856], [5.477, 1.212, 23.437], [3.699, 6.611, 20.051], [5.438, 5.544, 19.727], [3.862, 9.328, 20.082], [3.726, 2.358, 23.863], [0.227, 3.798, 22.338], [0.329, 2.92, 18.304], [1.945, 5.508, 19.798], [1.974, 5.209, 21.855], [1.978, 4.14, 18.363], [3.728, 9.047, 22.335], [1.977, 2.683, 22.046], [5.476, 7.934, 22.052], [1.974, 10.458, 21.85], [3.593, 8.052, 18.547], [8.985, 5.389, 19.731], [0.224, 10.417, 23.803], [0.227, 7.61, 23.863], [5.433, 4.278, 18.044], [5.21, 5.812, 15.376], [0.227, 9.046, 22.334], [8.98, 3.942, 18.283], [7.226, 3.803, 22.34], [8.938, 10.592, 19.743], [7.228, 7.611, 23.866], [3.727, 3.798, 22.337], [1.916, 5.426, 16.025], [7.155, 2.901, 18.419], [0.228, 2.358, 23.862], [8.975, 6.464, 23.441], [5.478, 2.685, 22.052], [5.911, 9.598, 18.041], [7.32, 7.95, 18.519], [5.477, 6.462, 23.441], [8.976, 2.686, 22.049], [0.225, 5.168, 23.809], [2.014, 0.965, 12.037], [3.676, 2.808, 18.594], [3.803, 4.075, 20.192], [1.976, 7.932, 22.048], [2.193, 7.68, 14.464], [7.226, 9.052, 22.338], [8.553, 1.775, 14.045], [0.191, 6.6, 20.02], [5.242, 4.054, 15.904], [3.961, 5.49, 12.41], [3.447, 8.986, 14.798], [5.86, 9.358, 16.199], [1.929, 9.689, 9.895], [1.052, 6.749, 15.355], [0.31, 7.781, 16.4], [6.983, 7.954, 16.09], [3.301, 0.117, 12.338], [6.871, 3.187, 16.225], [7.202, 9.277, 20.188], [3.72, 3.842, 13.073], [5.065, 3.399, 14.202], [6.277, 6.923, 14.452], [3.468, 0.188, 14.09], [0.72, 3.063, 16.288], [2.26, 3.672, 14.14], [5.168, 8.617, 14.466], [3.516, 3.362, 16.41], [7.813, 1.671, 15.718], [8.574, 1.551, 17.34], [10.391, 6.023, 14.328], [7.718, 5.802, 14.228]]}, "run_times": ["melt and quench of 2 cells with the learned potential PET-MAD, 64 runs (169 atoms): 1,965 to 6,290 s each on 4 vCPUs (AMD EPYC, Intel Xeon).", "r²SCAN relaxation, 128 runs (169 atoms): 113 to 1,026 s each on 16 vCPUs (AMD EPYC, Intel Xeon).", "HSE06 single point, 4 runs (169 atoms): 698 to 1,092 s each on 16 vCPUs (AMD EPYC, Intel Xeon)."]}